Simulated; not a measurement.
{"formula": "BaPd2Se4", "space_group": "P2_1/m", "property": "relaxed structure and formation energy", "method": {"name": "r²SCAN+rVV10", "program": "dft", "known_error": "On compounds with a large volume per atom in our tests, it missed measured formation enthalpies by 0.06 eV per atom and volumes by 1.7% on average. Its competing phases and elements may have used any of our builds. Put on one zero, their energies agreed within 0.13 meV per atom in nine of ten, but about one magnetic run in fifty ended in another state."}, "notes": ["A learned potential took the relaxation's first steps, and DFT finished it. No distortion of lower symmetry was looked for, except any that an order of spins or orbitals brings, so the crystal may be unstable against one.", "The hull is built from a list of measured and predicted phases of these elements, in the same method. Most of those were relaxed by a learned potential and then loosely by DFT, which in a few left the potential's cell as it was.", "In our tests the cohesive energies of 22 transition metals missed by 0.4 eV per atom on average, and a compound carries its elements' errors in proportion.", "A label such as Pd1 counts that element's sites, in the structure's order.", "The formation energy is relative to bcc Ba, fcc Pd (ferromagnetic in r²SCAN+rVV10, unlike the real metal; the moments lower that metal by about 10 meV per Pd atom) and trigonal Se.", "Our list of phases has no other structure of this formula, so none was compared."], "caution": "Some of these results are doubtful; see the notes after them.", "values": {"formation_energy_eV_per_atom": -0.933, "energy_above_hull_meV_per_atom": 0, "cohesive_energy_eV_per_atom": 4.07, "band_gap_eV": 0.68, "gap_is_direct": false, "least_direct_gap_eV": 0.77, "density_g_per_cm3": 6.32, "volume_Å3_per_atom": 25.0, "magnetic_order": "none", "dimensions_of_bonding": 3, "is_polar": false, "nearest_neighbours_Å": {"Se–Se": 2.41, "Pd–Se": 2.45, "Ba–Se": 3.27}, "neighbours": {"Ba": "9 Se at 3.27 to 3.58 Å", "Pd1": "4 Se at 2.45 Å [PdSe₄ square]", "Pd2": "6 Se (4 at 2.45, 1 at 3.15 and 1 at 3.40 Å) [PdSe₄ square]", "Se1": "1 Se at 2.41 Å, 3 Pd (2 at 2.45 and 1 at 3.15 Å) and 1 Ba at 3.27 Å", "Se2": "1 Se at 2.41 Å, 1 Pd at 3.40 Å and 4 Ba (1 at 3.43, 1 at 3.53 and 2 at 3.58 Å)", "Se3": "3 Pd at 2.45 Å and 2 Ba at 3.33 and 3.44 Å"}, "shortest_distances_of_other_pairs_Å": {"Pd–Pd": 3.54, "Ba–Pd": 3.75}, "lowest_mixture_of_other_formulas": [{"formula": "PdSe2", "space_group": "P-3m1", "share_of_atoms": 0.429, "formation_energy_eV_per_atom": -0.323, "structure_is_by_analogy": true}, {"formula": "BaSe", "space_group": "Fm-3m", "share_of_atoms": 0.286, "formation_energy_eV_per_atom": -2.395, "structure_is_from": "the Materials Project"}, {"formula": "PdSe", "space_group": "P4_2/m", "share_of_atoms": 0.286, "formation_energy_eV_per_atom": -0.378, "structure_is_from": "the Materials Project"}], "energy_above_that_mixture_meV_per_atom": -2}, "structure": {"cell": {"a": 6.961, "b": 7.073, "c": 7.579, "beta": 110.27}, "sites": [["Ba", "2e", 0.2805, 0.25, 0.4882], ["Pd", "2a", 0, 0, 0], ["Pd", "2e", 0.5192, 0.25, 0.0143], ["Se", "2e", 0.0443, 0.25, 0.7938], ["Se", "2e", 0.7863, 0.25, 0.4849], ["Se", "4f", 0.3724, 0.0018, 0.1533]], "relaxed_in": "r²SCAN+rVV10", "before_relaxation": {"source": "a calculated one, made by putting other elements into a structure from the Materials Project or the Crystallography Open Database and relaxing it with the learned potential PET-OMat", "space_group": "P2_1/m", "cell": {"a": 7.044, "b": 7.224, "c": 7.766, "beta": 110.2}, "sites": [["Ba", "2e", 0.2833, 0.25, 0.4931], ["Pd", "2a", 0, 0, 0], ["Pd", "2e", 0.5096, 0.25, 0.0024], ["Se", "2e", 0.0452, 0.25, 0.8014], ["Se", "2e", 0.7841, 0.25, 0.4973], ["Se", "4f", 0.3735, 0.0061, 0.15]]}}, "notes_on_the_results": {"notes": ["With a gap as narrow as this crystal's, r²SCAN+rVV10 can put the wrong valley lowest, as it does in Ge.", "Through its 9 Se, Ba shares faces with 2 Ba and 2 Pd, edges with 2 Ba and 2 Pd, and corners with 4 Ba and 9 Pd. Through its 4 Se, Pd1 shares edges with 2 Pd, and corners with 6 Ba and 4 Pd (Pd–Se–Pd 92 to 102°). Through its 6 Se, Pd2 shares faces with 2 Ba, edges with 2 Ba and 4 Pd, and corners with 3 Ba and 2 Pd (Pd–Se–Pd 102°).", "The PdSe₂ in the mixture lies 9 meV per atom below a measured form, which is in space group Pbca (COD 1539273).", "The relaxed crystal is itself among the listed phases, one built by analogy with a form of BaPd₂S₄.", "No moments survive from a start with parallel spins.", "The band gap is indirect, from the zone-boundary point k = (0.5, 0, 0) to the zone-boundary point k = (0.5, 0, −0.5). The least direct gap lies at the zone-boundary point k = (0.5, 0, −0.5). Here k is in the reciprocal axes of the conventional cell.", "At its size, the gap in r²SCAN+rVV10 is typically 20 to 40% too narrow, by our tests, and can be under half the real one."]}, "run_times": {"relaxation_and_ground_state": ["The learned potential PET-MAD, first guess at the structure, which DFT may not use (14 atoms): 12 s on 4 vCPUs (AMD EPYC).", "r²SCAN+rVV10 single point (14 atoms, 30 k-points, spin-polarised): 26 s on 4 vCPUs (AMD EPYC).", "r²SCAN+rVV10 single point, 2 runs (14 atoms): 14 s (120 k-points) and 18 s (128 k-points) on 16 vCPUs (AMD EPYC).", "r²SCAN+rVV10 relaxation (14 atoms, 48 k-points, 7 steps): 18 s on 16 vCPUs (AMD EPYC).", "r²SCAN+rVV10 single point with band energies, 2 runs (14 atoms, 72 k-points): 12 s (bands at 22 k-points) and 23 s (bands at 128 k-points) on 16 vCPUs (AMD EPYC).", "Together these used 25 vCPU-minutes."]}}